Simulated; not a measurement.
{"formula": "ScMnGa", "space_group": "Imma", "property": "magnetic ground state among collinear orders", "method": {"name": "r²SCAN", "program": "dft", "known_error": "On metals of V to Ni other than oxides and halides in our tests, it told rightly whether a magnet has a net moment or is an antiferromagnet in 82 of 96, made strong magnets' net moments 14% too large on average, and gave moments to 13 of 22 that have no magnetic order. Its competing phases and elements may have used any of our builds. Put on one zero, their energies agreed within 0.13 meV per atom in nine of ten, but about one magnetic run in fifty ended in another state."}, "notes": ["The moments are spins alone, and a site's is that within a sphere whose radius is about 0.4 of its atom's shortest bond.", "Plain r²SCAN's moments in the antiferromagnetic metals that we tested were about right where the measured ones are large, but 1 to 2 μB too high where those are about 2 μB or less. Plain r²SCAN also gives moments, small or large, to many metals that have no magnetic order.", "r²SCAN's large moments on Mn made several metals' volumes over 5% too large in our tests."], "caution": "Some of these results are doubtful; see the notes after them.", "values": {"magnetic_order": "antiferromagnetic", "kind_of_order_is_decided_in_this_method": true, "net_moment_μB_per_formula_unit": 0.0, "site_moments_μB": {"Mn": [3.5, -3.5]}, "list_of_orders": [{"order": "the ground state's order (spins opposed in all of the Mn–Mn pairs at 2.58 Å and all at 4.58 Å)", "energy_meV_per_magnetic_atom": -90}, {"order": "parallel spins", "energy_meV_per_magnetic_atom": 0}, {"order": "spins opposed in half of the Mn–Mn pairs at 2.58 Å and half at 4.58 Å", "energy_meV_per_magnetic_atom": 4.9}, {"order": "spins opposed in none of the Mn–Mn pairs at 2.58 Å and half at 4.58 Å", "energy_meV_per_magnetic_atom": 26}]}, "structure": {"cell": {"a": 5.162, "b": 5.383, "c": 7.402}, "sites": [["Sc", "4e", 0, 0.25, 0.6227], ["Mn", "4c", 0.25, 0.25, 0.25], ["Ga", "4a", 0, 0, 0]], "relaxed_in": "r²SCAN", "starting_structure": "a calculated one from the Alexandria database"}, "ground_state": {"method": "r²SCAN", "program": "dft", "energy_above_hull_meV_per_atom": 35}, "notes_on_the_results": {"notes": ["By their coarse meshes of k-points, the list's energies can be several meV off.", "The crystal lies 35 meV per atom above another structure of this formula, one from our own calculations in space group P-62m.", "Spins are opposed in all of the Mn–Mn pairs at 2.58 Å. The spins form alternating (101) layers, 2.1 Å apart.", "This is the lowest state found from 17 collinear starts. The list's distances and energies, per Mn, are from rougher runs with fewer k-points, on one structure close to the final one. With the two compared states relaxed and with the full k-points, this state lies 35 meV per Mn below parallel spins. The list leaves out further states, from +27 up."]}}